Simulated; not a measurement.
{"formula": "Lu3Ir", "space_group": "Pnma", "property": "Mössbauer parameters", "of": {"nucleus": "193Ir"}, "method": {"name": "r²SCAN", "program": "dft", "known_error": "These runs use's own PAW data, which differ from the ground state's."}, "notes": ["Spin–orbit coupling is left out, which can move the gradients at and beside Lu and Ir. In our tests it moved some heavy elements' by next to nothing, and Bi's in Bi₂Se₃ by over half."], "values": {"sites": {"Ir": {"isomer_shift_mm_per_s": 2.69, "quadrupole_splitting_mm_per_s": 2.78, "Vzz_1e21_V_per_m2": 17.3, "asymmetry": 0.5, "Vzz_axis": "towards a neighbouring Lu"}}}, "structure": {"cell": {"a": 7.08, "b": 8.796, "c": 6.298}, "sites": [["Lu", "4c", 0.0333, 0.25, 0.1153], ["Lu", "8d", 0.1765, 0.059, 0.6775], ["Ir", "4c", 0.3907, 0.25, 0.9694]], "relaxed_in": "r²SCAN", "starting_structure": "a calculated one from the Materials Project"}, "ground_state": {"method": "r²SCAN", "program": "dft", "energy_above_hull_meV_per_atom": 0, "magnetic_order": null}, "notes_on_the_results": {"notes": ["The parameters are for atoms at rest. Velocities are for the γ ray of 73 keV. The splitting has the sign of eQVzz, for the ground level's tabulated quadrupole moment Q of +751 mb (Stone, IAEA, INDC(NDS)-0833, 2021).", "By Löwdin's projections in the DFT code, Ir's d orbitals hold 8.10 electrons, and dxy + dx²−y² − (dxz + dyz)/2 − dz² is 0.00, with z along the axis of Vzz. These counts move charge from anions to cations, so they compare only between sites with like neighbours, and to about 0.03 electron. A positive imbalance makes Vzz more positive, but uneven p orbitals, which aren't counted, often outweigh it.", "The isomer shift is against Ir metal, from the density at the nucleus by a straight line that is fitted to the measured shifts of 7 sites. So few sites make the known error itself unsure, and five of them are complex ions, which we calculated in salts of our own choice."]}, "run_times": {"this_property": ["r²SCAN single point with electric field gradients (16 atoms, 490 k-points): 40 s on 16 vCPUs (Intel Xeon).", "r²SCAN single point with electric field gradients on a coarser k-mesh as a check (16 atoms, 240 k-points): 2.6 min on 4 vCPUs (Intel Xeon).", "r²SCAN single point (16 atoms, 240 k-points): 46 s on 16 vCPUs (AMD EPYC).", "Together these used 33 vCPU-minutes."]}}